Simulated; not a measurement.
{"material": "amorphous Zr₀.₇Nb₀.₃O₂.₁₅ on SiGe₃", "family": "amorphous insulators on silicon, germanium and other cubic channels", "design": {"channel": "SiGe3", "host": "Zr", "guest": "Nb", "share": 0.3, "nitrogen": 0}, "what": "one periodic stack of amorphous Zr₀.₇Nb₀.₃O₂.₁₅ and SiGe₃(001), with two interfaces", "formula": "Nb12Zr28Ge64O102Si24", "method": "A stack is periodic, with two abrupt interfaces on SiGe₃(001), and has no native oxide, interlayer, hydrogen or fixed charge. The insulator has just enough extra anions to take the electrons of the faces' cut bonds. The channel is an unstrained, ordered cell of eight atoms, and not a random alloy. The insulator was melted and quenched between the faces by the learned potential PET-MAD, with every mass set to 25 u, under restraints that keep the channel whole, its back bonds free of anions, the anions apart and the film unpolarised. Then r²SCAN relaxed it for up to about eight steps at one k-point, with the channel's inner planes held, and lined up the two sides by the potentials at their atoms. The insulator's edges are medians over 6 cells of the glass alone, which PET-MAD quenched and r²SCAN relaxed. They are from PBE0 with 1/ε∞ of exact exchange, in one snapshot of PET-MAD's zero-point and 300 K vibrations. The channel's edges are HSE06's at r²SCAN's lattice, with the valence edge raised as spin–orbit coupling raises r²SCAN's. The code is our DFT code, but for the channel's lattice and spin–orbit shift and the glass's ε∞, which are VASP's.", "check_against_measurements": {"summary": "This method failed its check, against internal photoemission from one group on 12 channels and photoemission from seven groups on silicon. Between channels, a change in the insulator's conduction edge over the channel's valence edge was 0.68 eV off (root mean square), where 0.5 was allowed and predicting no change gives 0.70. A change of insulator was 0.69 eV off for electrons, against 0.64, and 0.87 for holes, against 0.92. Without silica, both were about twice as far off as predicting no change. Against internal photoemission, the conduction edges of insulators other than silica lay 0.5 eV too low on silicon, on average, and 0.5 eV too high on germanium. Barriers for holes were 0.7 eV too high on average, and Al₂O₃'s and HfO₂'s on silicon 0.9 to 2.3 eV too high. Nine of the alloy channels weren't compared, SiGe among them. The channel's gap, which the barrier for electrons subtracts, is unchecked, as are the density, the permittivity and the bonds.", "properties": {}}, "caveats": ["The potential feels no long-range field, and it sets where the ions near the interface end up, and so the interface's dipole. Melting eight pairs again in r²SCAN moved their mean barriers by up to 0.7 eV, and the standard errors leave that out.", "A stack has a gap if r²SCAN gives it over 0.3 eV at its one k-point. The others are averaged in, and the mean is unsound if they are the majority.", "By our own rule, a cell is partly crystallised if its cations' strongest Bragg peak is over half a perfect crystal's. Glassy ones have 0.15 to 0.4 of it, and some lie between.", "The hybrid's gaps of these glasses can miss those of real films by about 2 eV either way. Silica's is 9.9 eV against a measured 8.9 (Afanas'ev and Stesmans, 2000)."], "this_stack": {"electron_barrier_ev": 1.723, "hole_barrier_ev": 2.513, "r2scan_gap_at_one_k_point_ev": 1.287}, "mean_of_all_stacks": {"electron_barrier_ev": 1.269, "hole_barrier_ev": 2.968, "percent_with_a_gap": 100.0}, "partly_crystallised": false, "strongest_bragg_peak_of_the_cations": 0.378, "mean_atom_of_the_channel_faces": {"bonds_to_insulator_anions": 2.0, "bonds_to_insulator_cations": 0.0, "bonds_along_the_face": 0.0, "share_with_under_four_bonds": 0.0}, "largest_force_left_ev_angstrom": 0.094, "quench_ps": 13.8, "structure_from_learned_potential": {"lattice_angstrom": [[11.229, 0.0, 0.0], [0.0, 11.229, 0.0], [0.0, 0.0, 32.736]], "sites_fractional": [["Ge", 0.0211, 0.0258, 0.426], ["Ge", 0.2359, 0.2365, 0.43], ["Ge", 0.0297, 0.5153, 0.4306], ["Ge", 0.2329, 0.7412, 0.4312], ["Ge", 0.519, 0.0211, 0.4292], ["Ge", 0.7289, 0.2379, 0.4257], ["Ge", 0.5141, 0.5343, 0.4215], ["Ge", 0.7284, 0.7399, 0.4313], ["Ge", 0.3735, 0.1248, 0.3863], ["Ge", 0.3709, 0.6419, 0.3823], ["Ge", 0.8724, 0.1262, 0.3841], ["Ge", 0.8742, 0.6234, 0.3902], ["Si", 0.1344, 0.3796, 0.3858], ["Si", 0.1267, 0.8778, 0.3864], ["Si", 0.6235, 0.3825, 0.3847], ["Si", 0.6325, 0.8838, 0.3864], ["Si", 0.2505, 0.9981, 0.3441], ["Si", 0.2527, 0.503, 0.3433], ["Si", 0.7518, 0.0002, 0.3428], ["Si", 0.753, 0.5008, 0.3445], ["Ge", 0.0032, 0.2567, 0.3442], ["Ge", 0.9989, 0.7511, 0.3455], ["Ge", 0.4998, 0.2529, 0.3439], ["Ge", 0.506, 0.7622, 0.3428], ["Ge", 0.1264, 0.1236, 0.3001], ["Ge", 0.3736, 0.3764, 0.3001], ["Ge", 0.1264, 0.6236, 0.3001], ["Ge", 0.3736, 0.8764, 0.3001], ["Ge", 0.6264, 0.1236, 0.3001], ["Ge", 0.8736, 0.3764, 0.3001], ["Ge", 0.6264, 0.6236, 0.3001], ["Ge", 0.8736, 0.8764, 0.3001], ["Ge", 0.0014, 0.9986, 0.2563], ["Ge", 0.2486, 0.2514, 0.2563], ["Ge", 0.0014, 0.4986, 0.2563], ["Ge", 0.2486, 0.7514, 0.2563], ["Ge", 0.5014, 0.9986, 0.2563], ["Ge", 0.7486, 0.2514, 0.2563], ["Ge", 0.5014, 0.4986, 0.2563], ["Ge", 0.7486, 0.7514, 0.2563], ["Ge", 0.3736, 0.1236, 0.2134], ["Ge", 0.3736, 0.6236, 0.2134], ["Ge", 0.8736, 0.1236, 0.2134], ["Ge", 0.8736, 0.6236, 0.2134], ["Si", 0.1264, 0.3764, 0.2134], ["Si", 0.1264, 0.8764, 0.2134], ["Si", 0.6264, 0.3764, 0.2134], ["Si", 0.6264, 0.8764, 0.2134], ["Si", 0.2486, 0.9986, 0.1715], ["Si", 0.2486, 0.4986, 0.1715], ["Si", 0.7486, 0.9986, 0.1715], ["Si", 0.7486, 0.4986, 0.1715], ["Ge", 0.0014, 0.2514, 0.1715], ["Ge", 0.0014, 0.7514, 0.1715], ["Ge", 0.5014, 0.2514, 0.1715], ["Ge", 0.5014, 0.7514, 0.1715], ["Ge", 0.1264, 0.1236, 0.1286], ["Ge", 0.3736, 0.3764, 0.1286], ["Ge", 0.1264, 0.6236, 0.1286], ["Ge", 0.3736, 0.8764, 0.1286], ["Ge", 0.6264, 0.1236, 0.1286], ["Ge", 0.8736, 0.3764, 0.1286], ["Ge", 0.6264, 0.6236, 0.1286], ["Ge", 0.8736, 0.8764, 0.1286], ["Ge", 0.0013, 0.9987, 0.0831], ["Ge", 0.25, 0.2533, 0.0828], ["Ge", 0.0028, 0.5023, 0.084], ["Ge", 0.2467, 0.7526, 0.0845], ["Ge", 0.5025, 0.9983, 0.0863], ["Ge", 0.7478, 0.2531, 0.0846], ["Ge", 0.5006, 0.4993, 0.0822], ["Ge", 0.7499, 0.7519, 0.0823], ["Ge", 0.3784, 0.1196, 0.0428], ["Ge", 0.3686, 0.6263, 0.0408], ["Ge", 0.8692, 0.1231, 0.042], ["Ge", 0.8803, 0.6278, 0.0389], ["Si", 0.1342, 0.3883, 0.0401], ["Si", 0.1296, 0.8784, 0.04], ["Si", 0.6339, 0.381, 0.0395], ["Si", 0.626, 0.8844, 0.0418], ["Si", 0.274, 0.9811, 0.0006], ["Si", 0.2322, 0.5302, 0.9945], ["Si", 0.7309, 0.019, 0.9986], ["Si", 0.7804, 0.4823, 0.9983], ["Ge", 0.9828, 0.2753, 0.0046], ["Ge", 0.0243, 0.7398, 0.9938], ["Ge", 0.5297, 0.223, 0.0013], ["Ge", 0.4796, 0.7748, 0.0018], ["O", 0.2383, 0.276, 0.91], ["O", 0.3679, 0.1726, 0.6417], ["O", 0.6116, 0.0891, 0.6241], ["O", 0.1321, 0.625, 0.9798], ["O", 0.1216, 0.135, 0.4436], ["O", 0.4153, 0.346, 0.8613], ["O", 0.1769, 0.4026, 0.7798], ["O", 0.8753, 0.38, 0.9861], ["O", 0.5184, 0.4979, 0.8111], ["O", 0.6106, 0.4462, 0.7232], ["O", 0.3653, 0.5155, 0.7522], ["Zr", 0.0667, 0.0709, 0.6626], ["Zr", 0.5815, 0.526, 0.6654], ["O", 0.9512, 0.8041, 0.6577], ["O", 0.5641, 0.8074, 0.7514], ["Zr", 0.2897, 0.8618, 0.6639], ["O", 0.4195, 0.7082, 0.7933], ["Zr", 0.3456, 0.4162, 0.8054], ["O", 0.3805, 0.0854, 0.8609], ["O", 0.7185, 0.6423, 0.6745], ["O", 0.0415, 0.1436, 0.7226], ["O", 0.5351, 0.7092, 0.9578], ["O", 0.6186, 0.6314, 0.4447], ["O", 0.3994, 0.4632, 0.6638], ["O", 0.3788, 0.7397, 0.5543], ["Zr", 0.7976, 0.6693, 0.8316], ["O", 0.4849, 0.6426, 0.7026], ["Nb", 0.9212, 0.0464, 0.5255], ["O", 0.7023, 0.5475, 0.8625], ["O", 0.2943, 0.2774, 0.4771], ["O", 0.7112, 0.9331, 0.6999], ["O", 0.9823, 0.6819, 0.513], ["Zr", 0.6385, 0.2832, 0.7501], ["Zr", 0.8998, 0.3789, 0.8254], ["O", 0.532, 0.4624, 0.9093], ["O", 0.7302, 0.8429, 0.82], ["O", 0.4603, 0.9577, 0.4728], ["O", 0.1414, 0.9216, 0.6292], ["O", 0.8436, 0.1463, 0.8189], ["O", 0.5169, 0.9431, 0.8179], ["O", 0.6387, 0.1205, 0.9814], ["Nb", 0.9193, 0.1213, 0.7614], ["O", 0.9762, 0.8629, 0.8564], ["O", 0.2498, 0.8438, 0.8057], ["O", 0.3786, 0.0504, 0.7664], ["O", 0.2725, 0.6796, 0.6471], ["O", 0.7387, 0.3073, 0.5531], ["O", 0.4895, 0.2838, 0.7871], ["O", 0.7257, 0.9978, 0.8872], ["Zr", 0.3876, 0.8617, 0.7577], ["O", 0.1365, 0.6235, 0.4464], ["Zr", 0.6058, 0.3874, 0.8501], ["Zr", 0.381, 0.4059, 0.5078], ["O", 0.489, 0.6469, 0.6192], ["O", 0.5617, 0.1858, 0.7021], ["O", 0.0381, 0.2298, 0.9567], ["Nb", 0.7775, 0.1537, 0.8691], ["O", 0.8629, 0.9688, 0.761], ["O", 0.1179, 0.2195, 0.641], ["Nb", 0.5387, 0.7812, 0.5883], ["O", 0.7905, 0.2813, 0.4725], ["O", 0.2831, 0.7584, 0.7196], ["Zr", 0.3855, 0.1139, 0.7026], ["Zr", 0.8053, 0.6953, 0.5302], ["O", 0.7589, 0.0603, 0.5275], ["O", 0.7683, 0.7923, 0.4795], ["O", 0.4959, 0.942, 0.9124], ["Zr", 0.7761, 0.797, 0.6615], ["Nb", 0.3807, 0.3639, 0.919], ["O", 0.9293, 0.5491, 0.8254], ["O", 0.2631, 0.2468, 0.7198], ["O", 0.7433, 0.7612, 0.8943], ["O", 0.2627, 0.8339, 0.8818], ["O", 0.7308, 0.3624, 0.7997], ["Zr", 0.8871, 0.361, 0.5203], ["Zr", 0.716, 0.0932, 0.6731], ["O", 0.8015, 0.9479, 0.9645], ["Zr", 0.6004, 0.8788, 0.869], ["O", 0.9241, 0.0926, 0.8991], ["O", 0.7853, 0.322, 0.8771], ["Nb", 0.085, 0.5672, 0.5338], ["O", 0.5241, 0.9175, 0.5508], ["O", 0.2722, 0.8052, 0.4779], ["Zr", 0.6251, 0.6168, 0.917], ["Zr", 0.6285, 0.4717, 0.558], ["O", 0.7338, 0.5461, 0.9578], ["Nb", 0.1614, 0.244, 0.7679], ["O", 0.981, 0.9424, 0.564], ["O", 0.2885, 0.566, 0.845], ["O", 0.366, 0.8783, 0.9825], ["O", 0.4465, 0.4824, 0.5615], ["O", 0.6315, 0.6694, 0.5538], ["O", 0.2972, 0.9932, 0.5463], ["Zr", 0.8781, 0.8968, 0.9102], ["O", 0.4909, 0.1705, 0.5492], ["O", 0.0804, 0.0768, 0.796], ["Zr", 0.6777, 0.9308, 0.77], ["O", 0.9738, 0.1997, 0.5309], ["O", 0.1568, 0.0528, 0.8817], ["O", 0.6181, 0.1002, 0.7774], ["O", 0.8619, 0.7366, 0.5859], ["Zr", 0.3196, 0.5891, 0.5925], ["O", 0.7918, 0.1918, 0.7277], ["O", 0.2354, 0.4348, 0.6033], ["O", 0.72, 0.6336, 0.7805], ["O", 0.6486, 0.4465, 0.6163], ["O", 0.6164, 0.1398, 0.4507], ["O", 0.4604, 0.2595, 0.9529], ["Zr", 0.3286, 0.9808, 0.909], ["Nb", 0.0834, 0.1969, 0.9034], ["Zr", 0.4564, 0.0689, 0.598], ["O", 0.2358, 0.046, 0.9587], ["O", 0.5608, 0.3654, 0.5067], ["O", 0.9849, 0.7986, 0.9459], ["O", 0.1881, 0.475, 0.6907], ["O", 0.9834, 0.2895, 0.7794], ["O", 0.004, 0.4524, 0.4794], ["O", 0.2226, 0.0154, 0.6926], ["Nb", 0.3438, 0.7184, 0.8445], ["O", 0.4124, 0.5018, 0.4601], ["Nb", 0.4613, 0.1219, 0.8134], ["O", 0.6661, 0.8443, 0.6169], ["Zr", 0.1199, 0.942, 0.8349], ["O", 0.3047, 0.4773, 0.9549], ["O", 0.4142, 0.896, 0.62], ["Nb", 0.3745, 0.8831, 0.5191], ["Zr", 0.5534, 0.6084, 0.7605], ["Zr", 0.2466, 0.3409, 0.6527], ["O", 0.9579, 0.9834, 0.4732], ["O", 0.9999, 0.4506, 0.5592], ["Zr", 0.6359, 0.2, 0.5184], ["O", 0.6083, 0.1898, 0.8537], ["O", 0.4956, 0.7183, 0.8719], ["O", 0.286, 0.227, 0.8057], ["O", 0.4289, 0.9387, 0.6998], ["Nb", 0.3132, 0.5815, 0.7002], ["O", 0.2455, 0.525, 0.5245], ["O", 0.1346, 0.6681, 0.5789], ["O", 0.8835, 0.0725, 0.6548], ["O", 0.7837, 0.519, 0.5233], ["Zr", 0.0229, 0.8024, 0.6022], ["O", 0.0259, 0.3, 0.8656]]}, "structure_after_r2scan": {"lattice_angstrom": [[11.229, 0.0, 0.0], [0.0, 11.229, 0.0], [0.0, 0.0, 32.736]], "sites_fractional": [["Ge", 0.019, 0.021, 0.4249], ["Ge", 0.2316, 0.2307, 0.4292], ["Ge", 0.0262, 0.5172, 0.4288], ["Ge", 0.229, 0.7354, 0.4315], ["Ge", 0.5177, 0.0157, 0.4288], ["Ge", 0.7292, 0.2343, 0.4244], ["Ge", 0.5125, 0.5281, 0.421], ["Ge", 0.7241, 0.7334, 0.4318], ["Ge", 0.3716, 0.1205, 0.3867], ["Ge", 0.3685, 0.636, 0.3828], ["Ge", 0.8713, 0.1223, 0.3836], ["Ge", 0.8708, 0.6232, 0.3896], ["Si", 0.1341, 0.3789, 0.3864], ["Si", 0.1265, 0.8743, 0.3866], ["Si", 0.6233, 0.3788, 0.3847], ["Si", 0.6312, 0.8796, 0.3871], ["Si", 0.2494, 0.9956, 0.3436], ["Si", 0.2509, 0.501, 0.3426], ["Si", 0.7495, 0.9971, 0.3424], ["Si", 0.7513, 0.4988, 0.3439], ["Ge", 0.0026, 0.2557, 0.3439], ["Ge", 0.9982, 0.7502, 0.3448], ["Ge", 0.4982, 0.2502, 0.3437], ["Ge", 0.5029, 0.7595, 0.343], ["Ge", 0.1264, 0.1236, 0.3001], ["Ge", 0.3736, 0.3764, 0.3001], ["Ge", 0.1264, 0.6236, 0.3001], ["Ge", 0.3736, 0.8764, 0.3001], ["Ge", 0.6264, 0.1236, 0.3001], ["Ge", 0.8736, 0.3764, 0.3001], ["Ge", 0.6264, 0.6236, 0.3001], ["Ge", 0.8736, 0.8764, 0.3001], ["Ge", 0.0014, 0.9986, 0.2563], ["Ge", 0.2486, 0.2514, 0.2563], ["Ge", 0.0014, 0.4986, 0.2563], ["Ge", 0.2486, 0.7514, 0.2563], ["Ge", 0.5014, 0.9986, 0.2563], ["Ge", 0.7486, 0.2514, 0.2563], ["Ge", 0.5014, 0.4986, 0.2563], ["Ge", 0.7486, 0.7514, 0.2563], ["Ge", 0.3736, 0.1236, 0.2134], ["Ge", 0.3736, 0.6236, 0.2134], ["Ge", 0.8736, 0.1236, 0.2134], ["Ge", 0.8736, 0.6236, 0.2134], ["Si", 0.1264, 0.3764, 0.2134], ["Si", 0.1264, 0.8764, 0.2134], ["Si", 0.6264, 0.3764, 0.2134], ["Si", 0.6264, 0.8764, 0.2134], ["Si", 0.2486, 0.9986, 0.1715], ["Si", 0.2486, 0.4986, 0.1715], ["Si", 0.7486, 0.9986, 0.1715], ["Si", 0.7486, 0.4986, 0.1715], ["Ge", 0.0014, 0.2514, 0.1715], ["Ge", 0.0014, 0.7514, 0.1715], ["Ge", 0.5014, 0.2514, 0.1715], ["Ge", 0.5014, 0.7514, 0.1715], ["Ge", 0.1264, 0.1236, 0.1286], ["Ge", 0.3736, 0.3764, 0.1286], ["Ge", 0.1264, 0.6236, 0.1286], ["Ge", 0.3736, 0.8764, 0.1286], ["Ge", 0.6264, 0.1236, 0.1286], ["Ge", 0.8736, 0.3764, 0.1286], ["Ge", 0.6264, 0.6236, 0.1286], ["Ge", 0.8736, 0.8764, 0.1286], ["Ge", 0.002, 0.9968, 0.0838], ["Ge", 0.2504, 0.2514, 0.0837], ["Ge", 0.0028, 0.5006, 0.0843], ["Ge", 0.2485, 0.7493, 0.0849], ["Ge", 0.5025, 0.9967, 0.0865], ["Ge", 0.7492, 0.2496, 0.0849], ["Ge", 0.501, 0.4969, 0.0833], ["Ge", 0.7508, 0.7498, 0.0833], ["Ge", 0.3739, 0.1153, 0.0429], ["Ge", 0.3689, 0.6199, 0.0411], ["Ge", 0.8688, 0.117, 0.0418], ["Ge", 0.8762, 0.6227, 0.0393], ["Si", 0.1317, 0.3818, 0.0406], ["Si", 0.1276, 0.873, 0.0408], ["Si", 0.6303, 0.3754, 0.0403], ["Si", 0.6254, 0.8785, 0.0425], ["Si", 0.2733, 0.972, 0.0015], ["Si", 0.2297, 0.522, 0.9962], ["Si", 0.7283, 0.0126, 0.9995], ["Si", 0.7768, 0.4737, 0.9998], ["Ge", 0.9817, 0.2684, 0.0055], ["Ge", 0.0229, 0.7323, 0.996], ["Ge", 0.5259, 0.2175, 0.0026], ["Ge", 0.4817, 0.7666, 0.0027], ["O", 0.2305, 0.2621, 0.9109], ["O", 0.364, 0.1502, 0.6412], ["O", 0.604, 0.064, 0.6254], ["O", 0.1315, 0.6189, 0.9818], ["O", 0.1116, 0.1363, 0.443], ["O", 0.4089, 0.3273, 0.8625], ["O", 0.1707, 0.3797, 0.7798], ["O", 0.8739, 0.3734, 0.9879], ["O", 0.511, 0.4759, 0.8111], ["O", 0.6054, 0.4202, 0.7225], ["O", 0.358, 0.493, 0.7522], ["Zr", 0.0618, 0.0438, 0.6603], ["Zr", 0.5772, 0.5018, 0.6648], ["O", 0.9598, 0.769, 0.655], ["O", 0.5563, 0.7824, 0.7514], ["Zr", 0.2804, 0.8332, 0.6633], ["O", 0.4122, 0.6847, 0.7937], ["Zr", 0.3393, 0.3953, 0.806], ["O", 0.3736, 0.0671, 0.8595], ["O", 0.7179, 0.614, 0.6726], ["O", 0.0355, 0.1153, 0.7209], ["O", 0.5322, 0.6986, 0.9583], ["O", 0.6136, 0.6261, 0.4456], ["O", 0.3969, 0.4312, 0.6668], ["O", 0.3754, 0.7267, 0.553], ["Zr", 0.7888, 0.645, 0.8312], ["O", 0.4801, 0.617, 0.7018], ["Nb", 0.9191, 0.0342, 0.524], ["O", 0.6919, 0.528, 0.863], ["O", 0.2902, 0.2654, 0.477], ["O", 0.7148, 0.9007, 0.6999], ["O", 0.976, 0.6917, 0.5248], ["Zr", 0.6336, 0.258, 0.7495], ["Zr", 0.8947, 0.3551, 0.8236], ["O", 0.5246, 0.4456, 0.9107], ["O", 0.7211, 0.8177, 0.819], ["O", 0.4687, 0.9565, 0.4748], ["O", 0.1364, 0.8946, 0.6265], ["O", 0.8418, 0.1299, 0.8186], ["O", 0.5056, 0.9189, 0.8181], ["O", 0.636, 0.1157, 0.9838], ["Nb", 0.916, 0.098, 0.7605], ["O", 0.9741, 0.8506, 0.8581], ["O", 0.2426, 0.8218, 0.8056], ["O", 0.3712, 0.0268, 0.7655], ["O", 0.2665, 0.6511, 0.6469], ["O", 0.7369, 0.2946, 0.5511], ["O", 0.49, 0.2619, 0.7893], ["O", 0.7221, 0.9768, 0.8848], ["Zr", 0.3796, 0.8362, 0.7574], ["O", 0.1249, 0.6264, 0.4518], ["Zr", 0.5991, 0.3655, 0.8497], ["Zr", 0.3786, 0.3949, 0.5059], ["O", 0.4779, 0.6223, 0.6191], ["O", 0.5549, 0.1546, 0.7035], ["O", 0.0316, 0.2171, 0.9574], ["Nb", 0.7724, 0.1355, 0.8686], ["O", 0.8603, 0.9458, 0.763], ["O", 0.1142, 0.194, 0.6401], ["Nb", 0.5267, 0.7623, 0.5914], ["O", 0.7908, 0.2751, 0.4718], ["O", 0.2766, 0.7309, 0.7196], ["Zr", 0.3802, 0.0865, 0.7009], ["Zr", 0.7924, 0.6875, 0.5331], ["O", 0.7566, 0.0483, 0.5251], ["O", 0.7662, 0.7785, 0.4808], ["O", 0.4922, 0.9272, 0.912], ["Zr", 0.7835, 0.7644, 0.6568], ["Nb", 0.3739, 0.3505, 0.9199], ["O", 0.9211, 0.5257, 0.8255], ["O", 0.2592, 0.2199, 0.7189], ["O", 0.7374, 0.7427, 0.8944], ["O", 0.2603, 0.8208, 0.8815], ["O", 0.7248, 0.3397, 0.7989], ["Zr", 0.8848, 0.3498, 0.52], ["Zr", 0.7121, 0.0601, 0.6734], ["O", 0.7933, 0.9414, 0.9641], ["Zr", 0.5936, 0.8591, 0.8684], ["O", 0.9168, 0.0771, 0.9003], ["O", 0.7805, 0.3043, 0.8762], ["Nb", 0.0802, 0.5589, 0.5268], ["O", 0.5262, 0.9002, 0.5524], ["O", 0.277, 0.8013, 0.4769], ["Zr", 0.6182, 0.6003, 0.9175], ["Zr", 0.6238, 0.4554, 0.557], ["O", 0.7281, 0.5341, 0.9589], ["Nb", 0.1567, 0.2218, 0.7665], ["O", 0.9727, 0.933, 0.564], ["O", 0.2821, 0.5459, 0.846], ["O", 0.3671, 0.8702, 0.985], ["O", 0.4422, 0.4674, 0.5595], ["O", 0.6244, 0.652, 0.5557], ["O", 0.3051, 0.9816, 0.5478], ["Zr", 0.8713, 0.8814, 0.9106], ["O", 0.496, 0.1565, 0.5499], ["O", 0.0793, 0.0599, 0.7955], ["Zr", 0.6743, 0.9044, 0.768], ["O", 0.9693, 0.1889, 0.5306], ["O", 0.1504, 0.0378, 0.8822], ["O", 0.6136, 0.0732, 0.7783], ["O", 0.8406, 0.7338, 0.5911], ["Zr", 0.3094, 0.57, 0.5894], ["O", 0.7855, 0.1644, 0.7271], ["O", 0.2394, 0.4107, 0.6027], ["O", 0.7108, 0.6075, 0.7804], ["O", 0.639, 0.423, 0.6148], ["O", 0.6158, 0.1363, 0.4491], ["O", 0.4527, 0.2458, 0.954], ["Zr", 0.3256, 0.9673, 0.9088], ["Nb", 0.0771, 0.1808, 0.9041], ["Zr", 0.4529, 0.0491, 0.5962], ["O", 0.2333, 0.0329, 0.959], ["O", 0.5579, 0.3518, 0.5048], ["O", 0.9778, 0.7877, 0.9482], ["O", 0.1825, 0.447, 0.6896], ["O", 0.9786, 0.2665, 0.7769], ["O", 0.9943, 0.4573, 0.4784], ["O", 0.2148, 0.9874, 0.6913], ["Nb", 0.3369, 0.6988, 0.8445], ["O", 0.4085, 0.4934, 0.4589], ["Nb", 0.4536, 0.0981, 0.8114], ["O", 0.6485, 0.8241, 0.6213], ["Zr", 0.1168, 0.9252, 0.8351], ["O", 0.2997, 0.4643, 0.957], ["O", 0.4051, 0.8748, 0.6202], ["Nb", 0.3803, 0.8723, 0.5189], ["Zr", 0.5454, 0.5844, 0.7598], ["Zr", 0.2448, 0.3142, 0.6513], ["O", 0.9607, 0.972, 0.4723], ["O", 0.0054, 0.4427, 0.5556], ["Zr", 0.634, 0.186, 0.5159], ["O", 0.6043, 0.1702, 0.8547], ["O", 0.4877, 0.6996, 0.8728], ["O", 0.2837, 0.2066, 0.8041], ["O", 0.4204, 0.911, 0.6996], ["Nb", 0.3073, 0.5527, 0.6992], ["O", 0.2422, 0.5139, 0.5237], ["O", 0.1362, 0.6475, 0.5771], ["O", 0.8789, 0.0403, 0.6543], ["O", 0.7834, 0.5106, 0.5258], ["Zr", 0.0188, 0.7801, 0.5972], ["O", 0.0199, 0.2798, 0.8651]]}, "definitions": "The barrier for holes is the channel's valence edge less the insulator's, and that for electrons is the insulator's conduction edge less the channel's. By our own rule, the glass's valence edge passes over one filled level for every 20 anions, which in oxides usually puts it 0.2 to 0.7 eV under the highest, and with nitrogen can put it further. Its conduction edge passes over up to as many empty levels that are spread over fewer than ten atoms.", "run_times": ["r²SCAN and HSE06 on the channel's crystal in our DFT code (8 atoms): 227 s on 16 vCPUs (AMD EPYC).", "melt, quench and vibrations of the glass with PET-MAD, 6 runs (104 atoms): 1,535 to 2,185 s each on 4 vCPUs (AMD EPYC).", "r²SCAN relaxation of the glass in our DFT code, 6 runs (104 atoms): 171 to 678 s each on 16 vCPUs (AMD EPYC, Intel Xeon).", "levels of the glass in our DFT code, once with HSE06 and twice with dielectric-dependent PBE0, 6 runs (104 atoms): 225 to 460 s each on 16 vCPUs (AMD EPYC, Intel Xeon).", "melt and quench of the insulator on the channel with PET-MAD, 10 runs (230 atoms): 650 to 1,394 s each on 16 vCPUs (AMD EPYC, Intel Xeon).", "r²SCAN relaxation of the stack in our DFT code, 10 runs (230 atoms): 234 to 613 s each on 16 vCPUs (AMD EPYC, Intel Xeon)."]}